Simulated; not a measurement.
{"formula": "CaYNi2As2", "space_group": "P-3m1", "property": "Bader charges", "method": {"name": "r²SCAN, with Bader's analysis of the density", "program": "our DFT code", "known_error": "In our tests on over 100 crystals, our DFT code's and VASP's mean charges of an element differed by 0.01 e in the median, and by about 0.3 e at most, in perchlorates, where our DFT code's match a calculation with all the electrons."}, "notes": ["A Bader charge is not an oxidation state: in a salt it's usually smaller, and in an alloy it also counts how the atoms share the space.", "Our own script averages the atoms' charges, and gives any maximum of the density on a bond between two like atoms of a non-metal or metalloid to those atoms.", "Electrons between the atoms, as in an electride, count as an atom's unless the density has a maximum there."], "values": {"mean_charges_e": {"Ca": 1.42, "Y": 1.78, "Ni": -0.43, "As": -1.17}, "mean_basin_volumes_Å3": {"Ca": 13.6, "Y": 14.9, "Ni": 16.8, "As": 25.0}}, "structure": {"cell": {"a": 4.009, "c": 8.059}, "sites": [["Ca", "1a", 0, 0, 0], ["Y", "1b", 0, 0, 0.5], ["Ni", "2d", "1/3", "2/3", 0.2641], ["As", "2d", "1/3", "2/3", 0.7451]], "relaxed_in": "r²SCAN", "starting_structure": "a calculated one from the Alexandria database"}, "ground_state": {"method": "r²SCAN", "program": "our DFT code", "energy_above_hull_meV_per_atom": 5, "magnetic_order": "none"}, "run_times": {"this_property": ["Our DFT code, r²SCAN single point with Bader charges (6 atoms, 882 k-points): 17 s on 4 vCPUs (AMD EPYC)."]}}